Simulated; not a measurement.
{"formula": "Ca2AsPO7", "space_group": "Cm", "property": "second-order optical susceptibility", "method": {"name": "r²SCAN perturbation theory to third order, for the electrons at low frequency with the ions held", "program": "The DFT code, with our own scripts for the figures over directions", "known_error": "In our tests on 17 crystals with gaps over 1.5 eV in r²SCAN, a main entry was typically 15% from the one measured with infrared light and at worst 3 times it, in NaNO₂, and small entries were far rougher."}, "notes": ["The response has local fields but no excitons, and keeps r²SCAN's own gap, which is about 5.0 eV on its k-mesh, though a mesh can miss the band edges.", "d is half of χ⁽²⁾, in Voigt's notation with x along a, y along b and z normal to both. Symmetry, and Kleinman's at low frequency, gives the entries that aren't listed, and all change sign in the inverted crystal.", "A powder's d is Kurtz and Perry's root mean square over orientations, which ignores phase matching. The largest d is a size, without its sign.", "Miller's ratio is the powder's d over the cube of the mean linear susceptibility.", "The remaining notes are on the crystal's structure and ground state.", "The gap in r²SCAN is typically 20 to 30% too narrow, by our tests."], "structure": {"cell": {"a": 6.946, "b": 9.217, "c": 4.781, "beta": 100.84}, "sites": [["Ca", "4b", 0, 0.1928, 0], ["As", "2a", 0.2847, 0, 0.5874], ["P", "2a", 0.7253, 0, 0.4142], ["O", "2a", 0.148, 0, 0.2635], ["O", "2a", 0.5294, 0, 0.5433], ["O", "2a", 0.8857, 0, 0.6808], ["O", "4b", 0.2276, 0.363, 0.2344], ["O", "4b", 0.2668, 0.1523, 0.7683]], "relaxed_in": "r²SCAN", "starting_structure": "a calculated one from the Open Quantum Materials Database"}, "values": {"powder_d_pm_per_V": 0.55, "largest_d_with_pump_and_harmonic_polarised_alike_pm_per_V": 1.34, "light_polarised_for_that_d": "at θ = 79° from z and φ = 0° from x", "d_pm_per_V": {"d11": 1.25, "d31": 0.3, "d33": -0.29, "d12": -0.11, "d13": -0.03, "d32": 0.01}, "refractive_indices_for_light_polarised": {"along c": 1.648, "along b": 1.656, "at θ = 79° from z and φ = 0° from x": 1.685}, "miller_ratio_pm_per_V": 0.101}, "ground_state": {"method": "r²SCAN", "program": "dft", "energy_above_hull_meV_per_atom": 25, "magnetic_order": "none"}, "run_times": {"this_property": ["r²SCAN DFPT Raman tensors and χ⁽²⁾ with their ground state (11 atoms, 36 k-points, 80-point k-mesh for the density and further k-points of its own for the field's response): 53 s on 16 vCPUs (Intel Xeon)."]}}